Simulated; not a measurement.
{"formula": "La3Y3MgS8", "space_group": "R-3m", "property": "optical response and colour of a metal", "method": {"name": "r²SCAN", "program": "dft", "known_error": "In our tests on 21 metals, its reflectance near 633 nm missed the measured one by 4 percentage points in the median, but by 19 to 28 in copper, TiN and AuAl₂, and in an earlier test by 38 in VN."}, "notes": ["The spectrum is that of independent particles, without local fields or spin–orbit coupling. The free electrons' damping isn't calculated, but taken as 0.1 eV. The transitions between bands are smeared by 0.1 eV, and their lifetimes, which would smooth peaks and dips, are left out.", "A reflectance is a flat surface's at normal incidence, and the colour is that of its mirror reflection in daylight. They and ε are means over polarisations. The film is free-standing and has that mean ε, and the sunlight is AM1.5G. The sphere is far smaller than the wavelength, and a value for a range is a mean over photon energy. The dip is the lowest clear local minimum from 390 to 750 nm, and its place is only rough.", "r²SCAN misplaces the f levels of La, so the transitions from or to them are unreliable.", "The lowest plasmon is taken as the first energy at which ε₁ rises through zero with an ε₂ under 2, or under 5 if that zero is sharp. The strongest peak of energy loss can lie far higher."], "structure": {"cell": {"a": 7.928, "c": 20.005}, "sites": [["La", "9d", 0.5, 0, 0.5], ["Y", "9e", 0.5, 0, 0], ["Mg", "3a", 0, 0, 0], ["S", "6c", 0, 0, 0.2567], ["S", "18h", 0.1618, 0.8382, 0.0747]], "relaxed_in": "r²SCAN", "starting_structure": "a calculated one from the Alexandria database"}, "values": {"unscreened_plasma_energy_of_free_electrons_eV": 4.17, "polarisation_of_plasmon_and_onset": "none, as they are those of the mean ε", "lowest_plasmon_eV": 1.92, "interband_onset_eV": null, "width_of_clear_window_above_plasmon_eV": 0.0, "reflectance_percent": {"450 nm": 7, "550 nm": 12, "633 nm": 16, "650 nm": 21}, "permittivity_at_633_nm": {"ε1": 0.3, "ε2": 1.9}, "dip_in_reflectance": {"wavelength_nm": 440, "reflectance_percent": 7}, "interband_ε2": {"0.5 eV": 3.7, "0.75 eV": 1.2, "1 eV": 0.74, "1.25 eV": 1.1, "1.5 eV": 2.2, "2 eV": 1.6, "3 eV": 0.76, "5 eV": 6.6}, "colour_CIELAB": {"L*": 41, "a*": 2, "b*": 11, "C*": 11}, "sunlight_absorbed_by_an_opaque_piece_percent": 57, "daylight_through_a_10_nm_film_percent": 80, "width_of_hyperbolic_range_eV": 0.0, "absorption_of_a_small_sphere_in_water_um2_per_um3": {"400 to 700 nm": 16, "700 to 1350 nm": 31}, "mean_interband_ε2_from_800_to_2500_nm": 1.5}, "ground_state": {"method": "r²SCAN", "program": "dft", "energy_above_hull_meV_per_atom": 26, "magnetic_order": "none"}, "notes_on_the_results": {"notes": ["The free electrons' plasma energy is 4.17 eV (4.2 across c and 4.1 along c). With the transitions between bands, the lowest plasmon lies at 1.92 eV, where the mean ε₁ rises through zero and ε₂, with the free electrons' part, is 1.9. By axis, the lowest plasmons are: none under 8 eV (a zero at 1.90 eV is too damped) across c and 1.96 eV along c.", "Up to 8 eV, the mean ε₂ of the transitions between bands has local peaks of 2.7 at 1.6 eV and 7.5 at 6.0 eV. It is already over 1 at 0.3 eV, the lowest energy that is looked at, so no onset is given. But it falls under 1 higher up. Counting only energies below 5 eV, it stays there longest from 2.86 eV, and that stretch ends at 3.99 eV. It is over 1 at the plasmon, so no clear window, in which it would stay under 1, opens there.", "At 633 nm, depending on the polarisation, it reflects 15% across c and 19% along c, a contrast of 4 points.", "Between 0.5 and 5 eV, a small sphere of it in water absorbs with its most prominent peak at 1.36 eV, where its cross-section for each volume is 63 μm² per μm³ and ε is −3.8 + 2.1i. The sphere's plasmon needs ε₁ near −3.5 and a small ε₂.", "From 1.91 eV to 1.96 eV, ε₁ is negative for one polarisation and positive for another. But to count as hyperbolic it has to be larger in size than ε₂ in both, and no such range is 0.05 eV wide. Within that stretch it comes nearest at 1.93 eV, where ε is 0.24 + 2.0i across c and −0.23 + 1.7i along c."]}, "run_times": {"this_property": ["r²SCAN single point with independent-particle optics (15 atoms, 6×6×6 k-mesh, 215 bands, k·p interpolation between the k-points): 3.0 min on 4 vCPUs (AMD EPYC)."]}}